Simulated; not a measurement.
{"material": "amorphous Si₆₅B₃₅ oxynitride with 55% N", "nominal_atomic_percent": {"B": 14.4, "N": 32.38, "O": 26.49, "Si": 26.73}, "how_its_cells_were_made": "The learned potential PET-MAD-S 1.6 cooled 6 melts of about 100 atoms (starting temperature 3800 to 4300 K) at 100 to 120 K/ps, with its pressure corrected to DFT's, to 45% of their starting temperature, and then to 300 K in a few ps. VASP, in r²SCAN+rVV10 without spin, then relaxed each glass's atoms and volume at 0 K. Springs kept the hot anions from pairing. So fast a quench leaves more disorder than a real glass has, and the composition may really crystallise or unmix.", "cell": "Number 4 of 6. One cell's values scatter about the glass's.", "atoms_in_the_cell": {"B": 14, "N": 32, "O": 25, "Si": 26}, "structure": {"method": "A learned potential's quench, last relaxed in r²SCAN+rVV10 by our DFT code.", "cubic_cell_side_angstrom": 10.207, "positions_angstrom": {"B": [[7.72, 9.81, 9.42], [7.18, 7.62, 8.48], [2.6, 10.06, 4.01], [8.94, 0.2, 7.19], [1.76, 0.12, 10.05], [0.11, 9.19, 3.76], [4.92, 7.65, 7.56], [3.62, 8.8, 5.85], [5.81, 7.88, 5.09], [8.66, 5.07, 3.23], [7.59, 8.09, 0.84], [10.02, 6.83, 4.6], [3.93, 1.31, 9.23], [3.7, 9.54, 8.5]], "N": [[7.27, 8.49, 9.64], [0.31, 1.89, 4.39], [9.78, 3.61, 10.02], [0.26, 6.53, 5.98], [0.54, 2.4, 2.1], [8.27, 0.24, 0.46], [2.26, 3.82, 0.46], [0.45, 6.15, 0.35], [1.32, 9.53, 4.43], [7.73, 0.15, 8.03], [8.47, 5.04, 1.8], [3.17, 0.08, 9.63], [9.87, 9.29, 6.88], [3.7, 5.56, 2.59], [2.63, 3.59, 3.48], [4.81, 8.02, 6.17], [6.98, 2.85, 0.73], [5.39, 1.43, 9.16], [9.84, 5.94, 3.44], [1.86, 4.9, 8.25], [5.94, 6.81, 8.18], [2.85, 0.92, 3.08], [1.51, 1.03, 6.64], [5.7, 0.43, 1.95], [5.12, 4.36, 4.99], [9.84, 10.0, 2.68], [3.15, 2.36, 8.55], [8.28, 7.2, 7.7], [7.37, 5.16, 9.51], [4.79, 4.31, 9.31], [8.96, 7.85, 1.19], [0.92, 9.2, 0.26]], "O": [[2.63, 5.38, 5.51], [0.66, 3.66, 6.24], [9.59, 5.14, 8.01], [7.78, 4.58, 4.14], [3.67, 9.63, 4.76], [9.14, 1.46, 6.65], [1.1, 1.32, 9.99], [2.77, 7.23, 0.44], [6.52, 6.74, 4.91], [0.89, 7.5, 8.43], [6.73, 8.11, 1.85], [8.06, 1.73, 2.78], [3.95, 0.16, 7.37], [4.24, 8.27, 2.36], [5.22, 6.47, 0.63], [5.29, 1.93, 3.94], [4.1, 8.26, 8.5], [2.43, 8.6, 6.53], [4.3, 2.76, 1.63], [6.01, 8.9, 4.2], [3.6, 2.42, 5.89], [9.62, 8.12, 4.26], [7.15, 2.89, 8.35], [7.3, 4.82, 6.61], [6.09, 1.81, 6.33]], "Si": [[4.49, 1.48, 2.64], [0.3, 2.11, 6.04], [5.98, 3.01, 9.54], [9.63, 1.46, 3.0], [1.31, 5.15, 6.51], [0.84, 2.74, 0.51], [8.19, 4.07, 0.45], [9.59, 6.33, 1.69], [5.67, 9.03, 2.61], [3.07, 3.95, 9.1], [9.59, 9.44, 1.1], [5.11, 2.65, 5.35], [3.02, 1.53, 7.09], [3.94, 6.91, 1.53], [6.6, 1.45, 7.83], [1.2, 9.62, 6.14], [3.22, 4.0, 1.9], [8.0, 5.48, 7.89], [7.21, 1.28, 1.45], [6.65, 5.15, 5.16], [3.53, 4.83, 4.27], [1.68, 2.22, 3.37], [1.29, 7.56, 10.02], [0.41, 4.96, 9.29], [9.89, 7.6, 7.3], [5.73, 5.74, 9.5]]}}, "density": {"method": "The volume that VASP's r²SCAN+rVV10 gave after the learned potential's quench.", "known_error": "It was 4% from the measured density (root mean square) in 45 oxide glasses and dense films.", "g_per_cm3": 2.7}, "thermal_conductivity": {"method": "Calculated by the harmonic theory of Allen and Feldman, in r²SCAN+rVV10 without spin, by our plane-wave PAW DFT code. That relaxed the cell's atoms again at its volume, to 0.003 eV/Å, and found its force constants by perturbation theory, at 500 eV and Γ. They were interpolated to 4×4×4 wavevectors, with the long-ranged forces of the Born charges. A mode's diffusivity sums its couplings to the others by the heat flux, and we gave that sum's delta function a Gaussian's standard deviation of 2 meV, which is four spacings of the lower half of the modes. The modes have Bose–Einstein statistics, and the structure is frozen at every temperature. Anharmonicity, the long free paths of sound waves, any electrons' heat and a film's interfaces are left out.", "known_error": "It usually reads low, and it failed its check on films. For about 55 bulk oxide glasses at room temperature, it gave a median 0.8 of the measured value, and 0.65 to 1.1 for eight in ten. About a quarter of those were measured as diffusivities, which we multiplied by our own heat capacities. For 19 oxide and nitride films the median was 0.8 too, but that range was 0.5 to 1.6, and it predicted the changes between one laboratory's films no better than assuming none. In–Zn and In–Ga–Zn oxides read 0.45 to 0.75, and no oxide of Hf or Zr could be checked. Other temperatures are nearly unchecked, and the cold values can be much lower still, as Si₃N₄'s was at 100 K.", "cautions": ["Some of these results are doubtful; see the notes after them."], "at_300_k_w_per_m_k": 1.17, "along_x_y_and_z_at_300_k_w_per_m_k": [1.19, 1.13, 1.19], "by_temperature_w_per_m_k": {"100 K": 0.434, "150 K": 0.69, "200 K": 0.892, "250 K": 1.05, "300 K": 1.17, "400 K": 1.35, "500 K": 1.46, "600 K": 1.53}, "notes_on_the_results": {"cautions": ["In this cell, halving or doubling the Gaussian changes the value at 100 K by 11%."]}}, "dielectric_response": {"method": "Perturbation theory in r²SCAN+rVV10 by our DFT code, on a shifted 2×2×2 mesh, with the ions' part from the harmonic modes at Γ. One soft mode can dominate that part in a cell.", "known_error": "These weren't themselves checked against measurements. In 356 oxide cells both constants were a median 2% above those of a method in VASP, whose static constant erred by about 25% against measured oxides. That one was 1.6 to 1.8 times too high for five of nine films with much La or Zr, and only 0.4 to 0.6 of the four highest measured constants, those of Nb₂O₅, SrTa₂O₆, LaLuO₃ and a bismuth borate.", "electronic_dielectric_constant": 3.26, "static_dielectric_constant": 6.24, "mean_born_charges_e": {"B": 2.21, "N": -2.2, "O": -1.87, "Si": 3.31}}, "run_times": ["r²SCAN+rVV10 relaxation, perturbation theory with a field and Allen–Feldman sums in our DFT code (97 atoms): 334 s on 16 vCPUs (AMD EPYC)."]}